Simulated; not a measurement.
{"material": "amorphous Ti₈₅Nb₉Pb₆ oxide", "nominal_atomic_percent": {"Nb": 3.02, "O": 66.5, "Pb": 2.01, "Ti": 28.48}, "how_its_cells_were_made": "The learned potential PET-MAD-S 1.6 cooled 6 melts of about 100 atoms (starting temperature 2800 to 3400 K) at 62 to 74 K/ps, with its pressure corrected to DFT's, to 45% of their starting temperature, and then to 300 K in a few ps. VASP, in r²SCAN+rVV10 without spin, then relaxed each glass's atoms and volume at 0 K. Springs kept the hot anions from pairing. So fast a quench leaves more disorder than a real glass has, and the composition may really crystallise or unmix.", "cells": 6, "density": {"method": "The volume that VASP's r²SCAN+rVV10 gave after the learned potential's quench.", "known_error": "It was 4% from the measured density (root mean square) in 45 oxide glasses and dense films.", "g_per_cm3": 4.37}, "thermal_conductivity": {"method": "Calculated by the harmonic theory of Allen and Feldman, in r²SCAN+rVV10 without spin, by our plane-wave PAW DFT code. That relaxed each cell's atoms again at its volume, to 0.003 eV/Å, and found its force constants by perturbation theory, at 500 eV and Γ. They were interpolated to 4×4×4 wavevectors, with the long-ranged forces of the Born charges. A mode's diffusivity sums its couplings to the others by the heat flux, and we gave that sum's delta function a Gaussian's standard deviation of 1.2 meV, which is four spacings of the lower half of the modes. The modes have Bose–Einstein statistics, and the structure is frozen at every temperature. Anharmonicity, the long free paths of sound waves, any electrons' heat and a film's interfaces are left out.", "known_error": "It usually reads low, and it failed its check on films. For about 55 bulk oxide glasses at room temperature, it gave a median 0.8 of the measured value, and 0.65 to 1.1 for eight in ten. About a quarter of those were measured as diffusivities, which we multiplied by our own heat capacities. For 19 oxide and nitride films the median was 0.8 too, but that range was 0.5 to 1.6, and it predicted the changes between one laboratory's films no better than assuming none. In–Zn and In–Ga–Zn oxides read 0.45 to 0.75, and no oxide of Hf or Zr could be checked. Other temperatures are nearly unchecked, and the cold values can be much lower still, as Si₃N₄'s was at 100 K.", "numerical_tests": "In tests on three to fourteen oxide cells each, other k-points, a higher cutoff or HSE06 moved the value at 300 K by under 2%. Twice the atoms moved Al₂O₃'s by 2%, and SiO₂'s by −1 ± 8%. VASP's force constants, with our own sum, agreed within 3% in two cells.", "cautions": ["Some of these results are doubtful; see the notes after them."], "at_300_k_w_per_m_k": 1.08, "its_standard_error_over_the_cells": 0.02, "by_cell_at_300_k_w_per_m_k": {"1": 1.02, "2": 1.12, "3": 1.07, "4": 1.05, "5": 1.07, "6": 1.13}, "thermal_diffusivity_at_300_k_mm2_per_s": 0.421, "by_temperature_w_per_m_k": {"100 K": 0.479, "150 K": 0.707, "200 K": 0.873, "250 K": 0.993, "300 K": 1.08, "400 K": 1.19, "500 K": 1.25, "600 K": 1.28}, "notes_on_the_results": {"cautions": ["In cells 2 and 3, some interpolated modes away from Γ are imaginary, and are left out."]}}, "minimum_thermal_conductivity": {"method": "Cahill and Pohl's formula, for comparison, with the speeds of sound from Voigt's averages of VASP's r²SCAN+rVV10 elastic constants. For those a learned potential proposed how the ions follow a strain.", "known_error": "For about 75 oxides and nitrides, the value at 300 K was a median 1.0 times the measured one, and 0.7 to 1.6 for eight in ten. Such cells' Young's moduli average about a fifth under the measured ones, so the speeds are probably a tenth low.", "longitudinal_and_transverse_speeds_km_per_s": [5.84, 3.08], "at_300_k_w_per_m_k": 1.1, "at_high_temperature_w_per_m_k": 1.3}, "thermodynamics": {"method": "Our harmonic sums over the same r²SCAN+rVV10 modes of our DFT code, at constant volume.", "known_error": "They weren't checked against measurements. They leave out anharmonicity, expansion, the glass transition and the configurational entropy.", "heat_capacity_j_per_g_k": {"100 K": 0.218, "150 K": 0.348, "200 K": 0.451, "250 K": 0.529, "300 K": 0.587, "400 K": 0.661, "500 K": 0.704, "600 K": 0.73}, "vibrational_entropy_at_300_k_j_per_k_and_mole_of_atoms": 18.0, "zero_point_energy_mev_per_atom": 72.8}, "vibrations": {"method": "Our sums over the same harmonic r²SCAN+rVV10 modes and Allen–Feldman diffusivities of our DFT code, with the cells pooled. A participation ratio is 1 where all atoms share a mode's energy equally.", "known_error": "They weren't checked against measurements. In four cells of various glasses, VASP's wavenumbers agreed within about 5 cm⁻¹ (root mean square). So small a cell describes the lowest band poorly, and overstates a localised mode's participation ratio.", "columns": ["per cent of the modes", "their mean diffusivity in mm²/s", "per cent of the conductivity at 300 K", "their mean participation ratio at Γ", "per cent of the infrared intensity at Γ, by the Born charges of every cell"], "by_wavenumber_per_cm": {"0 to 50": [1.6, 0.757, 3.9, 0.05, 0.1], "50 to 100": [4.9, 0.573, 9.0, 0.23, 0.9], "100 to 150": [7.1, 0.554, 12.4, 0.4, 1.6], "150 to 200": [8.4, 0.489, 12.5, 0.45, 3.5], "200 to 250": [9.0, 0.453, 12.0, 0.47, 6.3], "250 to 300": [8.7, 0.43, 10.6, 0.46, 9.3], "300 to 350": [8.2, 0.4, 8.7, 0.47, 10.6], "350 to 400": [7.7, 0.369, 7.1, 0.46, 10.2], "400 to 450": [7.1, 0.346, 5.7, 0.43, 10.7], "450 to 500": [7.0, 0.332, 5.0, 0.41, 10.1], "500 to 550": [6.3, 0.308, 3.8, 0.4, 9.7], "550 to 600": [5.7, 0.287, 2.9, 0.35, 8.5], "600 to 650": [4.9, 0.266, 2.1, 0.32, 6.8], "650 to 700": [2.7, 0.224, 0.9, 0.27, 3.2], "700 to 750": [2.3, 0.31, 0.9, 0.29, 2.1], "750 to 800": [2.8, 0.338, 1.1, 0.29, 1.6], "800 to 850": [2.4, 0.325, 0.8, 0.23, 2.5], "850 to 900": [2.0, 0.3, 0.5, 0.17, 1.2], "900 to 950": [0.9, 0.24, 0.2, 0.1, 0.7], "950 to 1000": [0.2, 0.158, 0.0, 0.07, 0.3]}}, "dielectric_response": {"method": "Perturbation theory in r²SCAN+rVV10 by our DFT code, on a shifted 2×2×2 mesh, with the ions' part from the harmonic modes at Γ. One soft mode can dominate that part in a cell, so these are medians over every cell.", "known_error": "These weren't themselves checked against measurements. In 356 oxide cells both constants were a median 2% above those of a method in VASP, whose static constant erred by about 25% against measured oxides. That one was 1.6 to 1.8 times too high for five of nine films with much La or Zr, and only 0.4 to 0.6 of the four highest measured constants, those of Nb₂O₅, SrTa₂O₆, LaLuO₃ and a bismuth borate.", "electronic_dielectric_constant": 5.5, "static_dielectric_constant": 33.4, "mean_born_charges_e": {"Nb": 6.29, "O": -2.67, "Pb": 3.49, "Ti": 5.31}}, "run_times": ["r²SCAN+rVV10 relaxation, perturbation theory with a field and Allen–Feldman sums in our DFT code, 6 runs (98 to 102 atoms): 514 to 706 s each on 16 vCPUs (AMD EPYC)."]}